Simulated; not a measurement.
{"formula": "Y2RuPtC", "space_group": "P4/mmm", "property": "band gap", "method": {"name": "HSE06, without phonons or spin–orbit coupling", "program": "dft", "known_error": "In our tests HSE06 closed several narrow gaps, of up to 0.3 eV, and an optical one of 0.75 eV. A zero can also be false where the real crystal has a lower symmetry."}, "notes": ["An atomic sphere holds only a third to three quarters of a 4d or 5d ion's spin."], "caution": "The crystal's structure or ground state is in some doubt; see the notes after the results.", "values": {"band_gap_eV": 0.0, "sizes_of_the_largest_moments_within_atomic_spheres_μB": {"Ru": 0.28}}, "structure": {"cell": {"a": 4.92, "c": 3.823}, "sites": [["Y", "2e", 0, 0.5, 0.5], ["Ru", "1a", 0, 0, 0], ["Pt", "1c", 0.5, 0.5, 0], ["C", "1b", 0, 0, 0.5]], "relaxed_in": "r²SCAN", "starting_structure": "a calculated one from the Alexandria database"}, "ground_state": {"method": "r²SCAN", "program": "dft", "energy_above_hull_meV_per_atom": 95, "band_gap_eV": 0.0, "band_gap_with_spin_orbit_eV": 0.0, "magnetic_order": "antiferromagnetic", "kind_of_order_is_decided_in_this_method": false}, "notes_on_the_results": {"notes": ["The remaining notes are on the crystal's structure and ground state.", "The magnetic order is undecided, since the lowest states are too close to rank with confidence. Only some starts reach its moments, and DFT often gives such a metal moments that the real one lacks, so this one's may not be real."]}, "run_times": {"this_property": ["HSE06 single point with band energies (10 atoms, 108 k-points, bands at 10 k-points, spin-polarised): 2.1 min on 16 vCPUs (Intel Xeon)."]}}